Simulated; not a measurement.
{"formula": "CsGaF4", "space_group": "P4/mmm", "property": "Bader charges", "method": {"name": "r²SCAN, with Bader's analysis of the density", "program": "our DFT code", "known_error": "In our tests on over 100 crystals, our DFT code's and VASP's mean charges of an element differed by 0.01 e in the median, and by about 0.3 e at most, in perchlorates, where our DFT code's match a calculation with all the electrons."}, "notes": ["A Bader charge is not an oxidation state: in a salt it's usually smaller, and in an alloy it also counts how the atoms share the space.", "Our own script averages the atoms' charges, and gives any maximum of the density on a bond between two like atoms of a non-metal or metalloid to those atoms.", "The remaining notes are on the crystal's structure and ground state.", "The gap of a halide in r²SCAN is typically 25 to 35% too narrow, by our tests."], "structure": {"cell": {"a": 3.88, "c": 6.453}, "sites": [["Cs", "1a", 0, 0, 0], ["Ga", "1d", 0.5, 0.5, 0.5], ["F", "2e", 0, 0.5, 0.5], ["F", "2h", 0.5, 0.5, 0.217]], "relaxed_in": "r²SCAN", "starting_structure": "a calculated one, made by putting other elements into a structure from the Materials Project or the Crystallography Open Database and relaxing it with the learned potential PET-OMat"}, "values": {"mean_charges_e": {"Cs": 0.94, "Ga": 2.22, "F": -0.79}, "mean_basin_volumes_Å3": {"Cs": 32.8, "Ga": 6.5, "F": 14.5}}, "ground_state": {"method": "r²SCAN", "program": "our DFT code", "energy_above_hull_meV_per_atom": 0, "magnetic_order": "none"}, "run_times": {"this_property": ["Our DFT code, r²SCAN single point with Bader charges (6 atoms, 384 k-points): 8 s on 4 vCPUs (Intel Xeon)."]}}